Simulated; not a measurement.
{"formula": "Ho2Si4CN6", "space_group": "P2_1/c", "property": "point defect", "of": {"defect": "N on C's site"}, "method": {"name": "HSE06 supercell at one k-point, with the atoms held where r²SCAN left them after a search in PBEsol, and corrected for its size", "program": "VASP 6.6.1, with our DFT code for the band gap and the permittivities, and pydefect 0.10.1 for the correction"}, "notes": ["Charges from +1 to −1 were calculated, in a supercell of 104 atoms whose images lie 11.5 Å apart. There, at one mean-value k-point, away from Γ, VASP relaxed eleven defect structures with PBEsol, and then, with r²SCAN, the best at each charge that the defect held. A relaxation stops, often at its first step in the second functional, once it is predicted to gain under 4 meV more in the first or 8 meV in the second, and that gain is counted. One that runs out of steps may have up to 50 meV left. The size correction (after Kumagai and Oba) uses a static permittivity of 14.0 to 18.9 by axis.", "Only the nearest neighbours are listed, so longer bonds may be left out.", "The remaining notes are on the crystal's structure and ground state.", "Ho is calculated as trivalent, with its 4f electrons held in the core, so their moment and levels are left out. Its PAW file is pslibrary's, regenerated with an added f projector that was set by agreement with VASP.", "The gap in r²SCAN is usually too narrow, but the 4f levels that are left out, above all Pr's and Tb's, can really lie inside a wide gap, and make the real one narrower still."], "caution": "Some of these results are doubtful; see the notes after them.", "structure": {"cell": {"a": 5.901, "b": 9.9, "c": 11.839, "beta": 119.6}, "sites": [["Ho", "4e", 0.1552, 0.0877, 0.4175], ["Ho", "4e", 0.1707, 0.0669, 0.9057], ["Si", "4e", 0.1786, 0.2269, 0.6589], ["Si", "4e", 0.2974, 0.7046, 0.8234], ["Si", "4e", 0.3354, 0.7124, 0.5792], ["Si", "4e", 0.4957, 0.521, 0.2502], ["C", "4e", 0.475, 0.7089, 0.247], ["N", "4e", 0.0056, 0.2099, 0.0014], ["N", "4e", 0.021, 0.2388, 0.2466], ["N", "4e", 0.2023, 0.0532, 0.6362], ["N", "4e", 0.2561, 0.5348, 0.7769], ["N", "4e", 0.4409, 0.5445, 0.6009], ["N", "4e", 0.4598, 0.7126, 0.9902]], "relaxed_in": "r²SCAN", "starting_structure": "a calculated one from the Materials Project"}, "values": {"host_band_gap_eV": 4.42, "stable_charges": [1, -1], "transition_levels": [{"charges": "+1/-1", "above_valence_band_eV": 3.86, "below_conduction_band_eV": 0.57}]}, "ground_state": {"method": "r²SCAN", "program": "our DFT code", "energy_above_hull_meV_per_atom": 0, "magnetic_order_without_4f_moments": "none"}, "notes_on_the_results": {"notes": ["VASP then ran HSE06 on three of the defect's structures and on the perfect cell, with the atoms held. Those are the states that were stable in r²SCAN or might become so, and the hybrid hasn't tested any other charge. The valence-band top is the perfect cell's highest level, moved by r²SCAN's step from its k-point to the true top, and the gap of 4.4 eV is HSE06's by our DFT code. The 4f electrons of Ho are held in the core, so any band edge, level or trapping that they would bring is left out.", "As the Fermi level rises through the gap, the defect's charge goes from +1 to −1. (+1/−1) lies 3.86 eV above the valence-band top and 0.57 eV below the conduction-band bottom. It takes more than one electron at once (negative U), and there the charge 0 lies 0.32 eV higher.", "Counting from the valence-band top, the study from r²SCAN's energies, in the same gap, has (+1/−1) at 3.88 eV.", "At a charge of +1, it has 4 Si at 1.87 to 1.93 Å, where C had 4 Si at 1.86 to 1.90 Å. At a charge of −1, it has 3 Si at 1.76 to 1.79 Å, where C had 4 Si at 1.86 to 1.90 Å (of which 1 Si is now 3.13 Å away), and lies 0.4 Å off the site, and one Si atom has moved 0.9 Å away from the defect's site.", "HSE06 often makes so wide a gap too narrow, by a few tenths of an eV or, in the widest, by over 2 eV, so levels may lie further from one edge or both than is given, and one just inside the true gap may be missed."], "on_the_method": {"known_error": "This sort of defect wasn't checked systematically, but donors' levels deeper than 0.1 eV were 0.3 eV from measured ones on average, and anion vacancies' 0.5 eV."}}, "run_times": {"this_property": ["Our DFT code, r²SCAN single point (52 atoms, 16 k-points): 12 s on 16 vCPUs (Intel Xeon).", "Our DFT code, HSE06 single point with band energies (52 atoms, 8 k-points, bands at 2 k-points): 5.1 min on 16 vCPUs (Intel Xeon).", "Our DFT code, r²SCAN single point with band energies (52 atoms, 45 k-points, bands at 4 k-points): 22 s on 16 vCPUs (Intel Xeon).", "Our DFT code, r²SCAN DFPT Γ-point phonons, permittivity and Born charges with their ground state (52 atoms, 16 k-points, 72-point k-mesh for the field's response in a reduced basis): 91 min on 16 vCPUs (Intel Xeon).", "pydefect, finite-size charge corrections, 22 runs: 1 to 4 s each on 4 vCPUs, summing to 57 s.", "Its runs, timed or not, include those on the perfect crystal, and the semilocal search for the defect's structures."]}}